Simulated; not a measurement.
{"formula": "Y8RhIn3", "space_group": "P6_3mc", "property": "relaxed structure and formation energy", "method": {"name": "r²SCAN", "program": "dft", "known_error": "On alloys and other crystals with few anions or none in our tests, it missed measured formation enthalpies by 0.05 eV per atom and volumes by 1.5% on average. Its competing phases and elements may have used any of our builds. Put on one zero, their energies agreed within 0.13 meV per atom in nine of ten, but about one magnetic run in fifty ended in another state."}, "notes": ["A learned potential took the relaxation's first steps, and DFT finished it. No distortion of lower symmetry was looked for, except any that an order of spins or orbitals brings, so the crystal may be unstable against one.", "The hull is built from a list of measured and predicted phases of these elements, in the same method. Most of those were relaxed by a learned potential and then loosely by DFT, which in a few left the potential's cell as it was.", "In our tests the cohesive energies of 22 transition metals missed by 0.4 eV per atom on average, and a compound carries its elements' errors in proportion.", "A label such as Y1 counts that element's sites, in the structure's order.", "The formation energy is relative to hcp Y (ferromagnetic in r²SCAN, unlike the real metal; the moments lower that metal by about 40 meV per Y atom), fcc Rh and tetragonal In.", "Our list of phases has no other structure of this formula, so none was compared."], "caution": "Some of these results are doubtful; see the notes after them.", "values": {"formation_energy_eV_per_atom": -0.57, "energy_above_hull_meV_per_atom": 0, "cohesive_energy_eV_per_atom": 4.37, "band_gap_eV": 0.0, "states_at_fermi_level_per_eV_per_atom": 0.12, "unenhanced_sommerfeld_coefficient_mJ_per_K2_per_mol_of_atoms": 0.28, "density_g_per_cm3": 5.76, "volume_Å3_per_atom": 27.83, "magnetic_order": "none", "dimensions_of_bonding": 3, "is_polar": true, "nearest_neighbours_Å": {"Y–Rh": 2.77, "Y–In": 3.08}, "neighbours": {"Y1": "6 In (3 at 3.40 and 3 at 3.49 Å) and 8 Y (3 at 3.54, 2 at 3.55 and 3 at 3.74 Å)", "Y2": "1 Rh at 2.77 Å, 3 In at 3.21 Å and 9 Y (3 at 3.61, 3 at 3.66 and 3 at 3.72 Å)", "Y3": "1 Rh at 2.88 Å, 4 In (2 at 3.08, 1 at 3.26 and 1 at 3.85 Å) and 7 Y at 3.37 to 3.74 Å", "Y4": "1 Rh at 2.89 Å, 4 In (2 at 3.30 and 2 at 3.83 Å) and 8 Y at 3.37 to 3.76 Å", "Rh": "7 Y (1 at 2.77, 3 at 2.88 and 3 at 2.89 Å)", "In": "11 Y at 3.08 to 3.85 Å"}, "lowest_mixture_of_other_formulas": [{"formula": "Y14Rh3In3", "space_group": "P4_2/nmc", "share_of_atoms": 0.556, "formation_energy_eV_per_atom": -0.561, "structure_is_from": "the Materials Project"}, {"formula": "Y3In2", "space_group": "I4/mcm", "share_of_atoms": 0.278, "formation_energy_eV_per_atom": -0.592, "structure_is_by_analogy": true}, {"formula": "Y2In", "space_group": "P6_3/mmc", "share_of_atoms": 0.167, "formation_energy_eV_per_atom": -0.495, "structure_is_from": "the Materials Project"}], "energy_above_that_mixture_meV_per_atom": -12}, "structure": {"cell": {"a": 10.421, "c": 7.102}, "sites": [["Y", "2a", 0, 0, 0], ["Y", "2b", "1/3", "2/3", 0.1027], ["Y", "6c", 0.1757, 0.8243, 0.7783], ["Y", "6c", 0.4658, 0.5342, 0.4844], ["Rh", "2b", "1/3", "2/3", 0.7125], ["In", "6c", 0.1635, 0.8365, 0.2367]], "relaxed_in": "r²SCAN", "before_relaxation": {"source": "a guess, made by putting other elements into another crystal's structure, and relaxing or resizing it with learned potentials", "space_group": "P6_3mc", "cell": {"a": 10.427, "c": 7.107}, "sites": [["Y", "2a", 0, 0, 0], ["Y", "2b", "1/3", "2/3", 0.0962], ["Y", "6c", 0.1757, 0.8243, 0.7764], ["Y", "6c", 0.4657, 0.5343, 0.478], ["Rh", "2b", "1/3", "2/3", 0.7047], ["In", "6c", 0.1644, 0.8356, 0.2336]]}}, "notes_on_the_results": {"notes": ["The states at the Fermi level are averaged over about 0.1 eV. Its bands overlap so little that this average may be what gives it most of them, so they and the Sommerfeld coefficient are only rough.", "The relaxed crystal is itself among the listed phases, one built by analogy with a form of Y₈CoIn₃.", "No lower state came from starting with parallel or opposed spins.", "Any gap is under 0.05 eV, as the valence and conduction bands touch or nearly do. They are at most 0.01 eV apart.", "Its bands, in r²SCAN, touch or overlap only slightly, and that functional can close a real gap."]}, "run_times": {"relaxation_and_ground_state": ["The learned potential PET-MAD, first guess at the structure, which DFT may not use (24 atoms): 16 s on 4 vCPUs (AMD EPYC).", "r²SCAN single point, 3 runs (24 atoms): from 50 s (80 k-points, light settings) to 3.1 min (36 k-points, spin-polarised) on 4 vCPUs (Intel Xeon), summing to 4.8 min.", "r²SCAN single point, 7 runs: from 28 s (24 atoms, 175 k-points) to 2.2 min (48 atoms, 40 k-points, spin-polarised, light settings) on 16 vCPUs (Intel Xeon), summing to 6.2 min.", "r²SCAN relaxation (24 atoms, 96 k-points, 4 steps): 69 s on 16 vCPUs (Intel Xeon).", "r²SCAN single point with band energies, 4 runs (24 atoms, 96 k-points): from 34 s (bands at 25 k-points) to 2.2 min (bands at 132 k-points) on 16 vCPUs (Intel Xeon), summing to 4.4 min.", "Together these used 3.5 vCPU-hours."]}}